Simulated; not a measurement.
{"series": "surface segregation, as the face changes (dopant: As; its sublattice: anion sites; crystal: GaN; cover: none)", "what_changes": "the face", "about": "These values are gathered from the members' own records, and the series may have further members that aren't given here. A pair of members is compared in the methods that have both. The methods disagree on it if two put it in opposite orders, each by more than any stated margin, and it's otherwise too close to tell if one is within that margin. Signs are counted likewise. A percentage is null where the mean size is within the margin. Agreement between methods doesn't show that they're right.", "quantities": [{"quantity": "the segregation energy from a deep layer to the lowest site in the outermost layer of the atoms that it replaces, with any cover left in place, in eV", "methods_and_checks": ["Plane-wave PAW DFT on slabs in the DFT code, with no zero-point terms. The structures were relaxed with r²SCAN+rVV10, and any other method is a single point on those. This sort of step missed our check against measurements. Against 6 measured segregation enthalpies on Si(001) and Ge(001), r²SCAN+rVV10 was off by 0.29 eV on average (53% of their mean size), and too low in 4. On the same structures the error was 0.30 eV (53%) in HSE06-D3(BJ), 0.26 eV (47%) in rev-vdW-DF2, 0.28 eV (51%) in RPBE. Of 9 differences over 0.3 eV between those cases, r²SCAN+rVV10 had the right sign in 8, and was off by 0.39 eV (72%) on average. The references are all one laboratory's, from growth that may not have reached equilibrium, and no compound was checked. RPBE has no dispersion term, so can put a state that dispersion binds, as it does a large adsorbed molecule, far too high. The methods' agreement is therefore also counted without it. "], "members": [{"member": "(000-1)-2×2 with metal adatoms", "r²SCAN+rVV10": -2.54, "HSE06-D3(BJ)": -2.47, "rev-vdW-DF2": -2.43, "RPBE": -2.51}, {"member": "(0001)-2×2 with metal adatoms", "r²SCAN+rVV10": -1.76, "HSE06-D3(BJ)": -1.7, "rev-vdW-DF2": -1.66, "RPBE": -1.65}, {"member": "(10-10)", "r²SCAN+rVV10": -3.1, "HSE06-D3(BJ)": -2.96, "rev-vdW-DF2": -3.11, "RPBE": -3.22, "ωB97M-V": -3.15}, {"member": "(11-20)", "r²SCAN+rVV10": -3.5, "HSE06-D3(BJ)": -3.33, "rev-vdW-DF2": -3.5, "RPBE": -3.57, "ωB97M-V": -3.53}], "agreement": {"margin": 0.03, "all methods but RPBE": {"on_each_member's_sign": {"agree": 4, "disagree": 0}, "on_each_pair's_order": {"agree": 6, "disagree": 0}}, "all methods": {"on_each_member's_sign": {"agree": 4, "disagree": 0}, "on_each_pair's_order": {"agree": 6, "disagree": 0}}, "HSE06-D3(BJ) against r²SCAN+rVV10": {"on_each_member's_sign": {"agree": 4, "disagree": 0}, "on_each_pair's_order": {"agree": 6, "disagree": 0}, "mean_difference": 0.11, "mean_absolute_difference_as_percent_of_the_mean_size": 4.0, "mean_absolute_difference_in_changes_between_members_as_percent_of_their_mean_size": 6.9}, "rev-vdW-DF2 against r²SCAN+rVV10": {"on_each_member's_sign": {"agree": 4, "disagree": 0}, "on_each_pair's_order": {"agree": 6, "disagree": 0}, "mean_difference": 0.05, "mean_absolute_difference_as_percent_of_the_mean_size": 2.0, "mean_absolute_difference_in_changes_between_members_as_percent_of_their_mean_size": 8.0}, "ωB97M-V against r²SCAN+rVV10": {"on_each_member's_sign": {"agree": 2, "disagree": 0}, "on_each_pair's_order": {"agree": 1, "disagree": 0}, "mean_difference": -0.04, "mean_absolute_difference_as_percent_of_the_mean_size": 1.2, "mean_absolute_difference_in_changes_between_members_as_percent_of_their_mean_size": 5.0}, "RPBE against r²SCAN+rVV10": {"on_each_member's_sign": {"agree": 4, "disagree": 0}, "on_each_pair's_order": {"agree": 6, "disagree": 0}, "mean_difference": -0.0125, "mean_absolute_difference_as_percent_of_the_mean_size": 3.0, "mean_absolute_difference_in_changes_between_members_as_percent_of_their_mean_size": 13.7}}}, {"quantity": "the segregation energy from a deep layer to the lowest site in the second outermost layer of the atoms that it replaces, with any cover left in place, in eV", "methods_and_checks": ["Plane-wave PAW DFT on slabs in the DFT code, with no zero-point terms. The structures were relaxed with r²SCAN+rVV10, and any other method is a single point on those. This sort of step missed our check against measurements. Against 6 measured segregation enthalpies on Si(001) and Ge(001), r²SCAN+rVV10 was off by 0.29 eV on average (53% of their mean size), and too low in 4. On the same structures the error was 0.30 eV (53%) in HSE06-D3(BJ), 0.26 eV (47%) in rev-vdW-DF2, 0.28 eV (51%) in RPBE. Of 9 differences over 0.3 eV between those cases, r²SCAN+rVV10 had the right sign in 8, and was off by 0.39 eV (72%) on average. The references are all one laboratory's, from growth that may not have reached equilibrium, and no compound was checked. RPBE has no dispersion term, so can put a state that dispersion binds, as it does a large adsorbed molecule, far too high. The methods' agreement is therefore also counted without it. "], "members": [{"member": "(000-1)-2×2 with metal adatoms", "r²SCAN+rVV10": -1.61, "HSE06-D3(BJ)": -1.65, "rev-vdW-DF2": -1.61, "RPBE": -1.64}, {"member": "(0001)-2×2 with metal adatoms", "r²SCAN+rVV10": -0.54, "HSE06-D3(BJ)": -0.56, "rev-vdW-DF2": -0.5, "RPBE": -0.51}, {"member": "(10-10)", "r²SCAN+rVV10": -0.91, "HSE06-D3(BJ)": -0.78, "rev-vdW-DF2": -0.84, "RPBE": -0.82, "ωB97M-V": -0.82}, {"member": "(11-20)", "r²SCAN+rVV10": -0.6, "HSE06-D3(BJ)": -0.52, "rev-vdW-DF2": -0.6, "RPBE": -0.6, "ωB97M-V": -0.53}], "agreement": {"margin": 0.03, "all methods but RPBE": {"on_each_member's_sign": {"agree": 4, "disagree": 0}, "on_each_pair's_order": {"agree": 5, "disagree": 1}}, "all methods": {"on_each_member's_sign": {"agree": 4, "disagree": 0}, "on_each_pair's_order": {"agree": 5, "disagree": 1}}, "HSE06-D3(BJ) against r²SCAN+rVV10": {"on_each_member's_sign": {"agree": 4, "disagree": 0}, "on_each_pair's_order": {"agree": 5, "disagree": 1}, "mean_difference": 0.0375, "mean_absolute_difference_as_percent_of_the_mean_size": 7.4, "mean_absolute_difference_in_changes_between_members_as_percent_of_their_mean_size": 17.3}, "rev-vdW-DF2 against r²SCAN+rVV10": {"on_each_member's_sign": {"agree": 4, "disagree": 0}, "on_each_pair's_order": {"agree": 6, "disagree": 0}, "mean_difference": 0.0275, "mean_absolute_difference_as_percent_of_the_mean_size": 3.0, "mean_absolute_difference_in_changes_between_members_as_percent_of_their_mean_size": 7.1}, "ωB97M-V against r²SCAN+rVV10": {"on_each_member's_sign": {"agree": 2, "disagree": 0}, "on_each_pair's_order": {"agree": 1, "disagree": 0}, "mean_difference": 0.08, "mean_absolute_difference_as_percent_of_the_mean_size": 10.6, "mean_absolute_difference_in_changes_between_members_as_percent_of_their_mean_size": 6.5}, "RPBE against r²SCAN+rVV10": {"on_each_member's_sign": {"agree": 4, "disagree": 0}, "on_each_pair's_order": {"agree": 6, "disagree": 0}, "mean_difference": 0.0225, "mean_absolute_difference_as_percent_of_the_mean_size": 4.1, "mean_absolute_difference_in_changes_between_members_as_percent_of_their_mean_size": 11.1}}}]}